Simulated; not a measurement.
{"formula": "TlAuThTe3", "space_group": "Cmcm", "property": "effective masses", "method": {"name": "r²SCAN+rVV10 without spin–orbit coupling or phonons, as the bare bands' conductivity masses, averaged over each edge's carriers at 300 K", "program": "The DFT code and BoltzTraP2 26.3.1", "known_error": "We have no test on the bands of thorium, whose masses depend strongly on the functional."}, "notes": ["A carrier's mass is the harmonic mean over directions.", "The distance to the next band is the least at one k-point, among the states within 0.1 eV of the edge.", "In reality an actinide's 5f bands are much changed by spin–orbit coupling and by correlation, which are left out, so the figures for any edge that is made of them are only a rough guide.", "Coordinates of k are in the reciprocal axes of the conventional cell.", "The remaining notes are on the crystal's structure and ground state.", "The gap in r²SCAN+rVV10 is typically 20 to 30% too narrow, by our tests.", "With spin–orbit coupling a gap in r²SCAN+rVV10 is usually too narrow, so it needn't be nearer the real one than the gap without."], "caution": "Some of these results are doubtful; see the notes after them.", "values": {"electron_mass_mₑ": 0.89, "electron_masses_by_direction_mₑ": {"along a": 0.58, "along b": 0.92, "along c": 1.8}, "electron_density_of_states_mass_mₑ": 2.4, "effective_density_of_conduction_states_at_300_K_per_cm3": 9.5e+19, "conduction_bottom_at": "zone-boundary point k = (0.5, 0.5, 0)", "distance_to_the_next_conduction_band_eV": 0.0, "hole_mass_mₑ": 0.81, "hole_masses_by_direction_mₑ": {"along a": 0.37, "along c": 1.3, "along b": 5.4}, "hole_density_of_states_mass_mₑ": 1.6, "effective_density_of_valence_states_at_300_K_per_cm3": 5e+19, "valence_top_at": "zone-boundary point k = (0, 1, 0)", "distance_to_the_next_valence_band_eV": 0.13}, "structure": {"cell": {"a": 4.4, "b": 15.314, "c": 11.403}, "sites": [["Tl", "4c", 0, 0.2401, 0.25], ["Au", "4c", 0, 0.532, 0.25], ["Th", "4a", 0, 0, 0], ["Te", "4c", 0, 0.9169, 0.25], ["Te", "8f", 0, 0.3591, 0.556]], "relaxed_in": "r²SCAN+rVV10", "starting_structure": "a calculated one from the Open Quantum Materials Database"}, "ground_state": {"method": "r²SCAN+rVV10", "program": "dft", "energy_above_hull_meV_per_atom": 0, "magnetic_order": "none"}, "notes_on_the_results": {"notes": ["HSE06 puts the conduction bottom at zone-boundary point k = (0, 1, 0), so the electrons' masses may differ from these."]}, "run_times": {"this_property": ["r²SCAN+rVV10 single point with band energies, 6 runs (12 atoms, 24 k-points): from 12 s (bands at 34 k-points) to 42 s (bands at 320 k-points) on 16 vCPUs (Intel Xeon), summing to 2.8 min.", "BoltzTraP2, band interpolation and Boltzmann transport (12 atoms, 7 bands, 711 irreducible k-points): 11 s on 4 vCPUs (AMD EPYC).", "Together these used 46 vCPU-minutes."]}}